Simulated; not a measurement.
{"formula": "SrNi2V2O8", "space_group": "I4_1cd", "property": "dielectric response", "method": {"name": "r²SCAN+U (U = 2.4 eV on Ni and 1 eV on V) finite displacements for the vibrations and the Born charges, by forces and Berry phases, and HSE06 perturbation theory for the electronic permittivity, at 0 K, in its magnetic order", "program": "dft", "known_error": "In our tests of this method on magnetic insulators in which HSE06 gave a value, most of them with a U, the electronic permittivity was typically 5% from the measured one (12 crystals, whose mean errors reached 10%), and the static one typically 7% (15, many measured at room temperature, whose mean errors reached 21%)."}, "notes": ["Perturbation theory here doesn't take r²SCAN with spin, so the electronic permittivity is HSE06's, on the same structure.", "The indices and the reflectance, at normal incidence, hold well below the gap and above the vibrations, and the polarisability is by Clausius and Mossotti's relation. A single permittivity is a mean over directions, and the single index and the reflectance follow from the mean electronic permittivity. The principal indices are listed lowest first, and the birefringence is their spread.", "Tensors have x along a and y in the plane of a and b, and a Born tensor is that of the atom at its site's listed position, with a row for each direction of the field. An element's sites are numbered in the structure's order.", "The listed frequencies are harmonic, at Γ and transverse, with each degenerate set given once. Stability away from Γ wasn't calculated.", "The static permittivity is for a cell that keeps its shape, so it leaves out any part from a piezoelectric strain.", "The remaining notes are on the crystal's structure and ground state.", "In our tests on oxides of divalent Mn or Ni, the gap in r²SCAN with a U was mostly too narrow, by up to 1.8 eV.", "r²SCAN+U can choose the wrong magnetic order, or give one to a crystal that really has none."], "structure": {"cell": {"a": 12.179, "c": 8.335}, "sites": [["Sr", "8a", 0, 0, 0], ["Ni", "16b", 0.1666, 0.17, 0.2809], ["V", "16b", 0.0797, 0.2592, 0.9097], ["O", "16b", 0.0037, 0.3521, 0.5035], ["O", "16b", 0.0015, 0.171, 0.3088], ["O", "16b", 0.1605, 0.3314, 0.7741], ["O", "16b", 0.1573, 0.1795, 0.0401]], "relaxed_in": "r²SCAN+U (U = 2.4 eV on Ni and 1 eV on V)", "starting_structure": "a measured one from the Crystallography Open Database"}, "values": {"static_permittivity": 12.2, "electronic_permittivity": 4.19, "ionic_permittivity": 8.06, "refractive_index": 2.05, "principal_refractive_indices": [2.031, 2.053, 2.053], "birefringence": 0.022, "reflectance_below_the_gap": 0.118, "electronic_polarisability_Å3_per_formula_unit": 19.0, "static_permittivity_tensor": [[11.6, 0, 0], [0, 11.6, 0], [0, 0, 13.6]], "electronic_permittivity_tensor": [[4.22, 0, 0], [0, 4.22, 0], [0, 0, 4.13]], "born_charges_e": [{"site": "Sr", "mean": 2.74, "tensor": [[2.89, -0.11, 0], [0.17, 2.88, 0], [0, 0, 2.46]]}, {"site": "Ni", "mean": 2.34, "tensor": [[2.3, -0.02, 0.33], [0.04, 2.32, -0.34], [0.05, -0.07, 2.39]]}, {"site": "V", "mean": 3.82, "tensor": [[4.14, -0.05, -0.01], [-0.03, 3.6, 0.2], [-0.06, -0.3, 3.72]]}, {"site": "O1", "mean": -1.9, "tensor": [[-2.29, -1.01, -0.72], [-0.87, -1.92, -0.62], [-0.69, -0.69, -1.49]]}, {"site": "O2", "mean": -1.79, "tensor": [[-2.23, 1.03, 0.7], [0.85, -1.81, -0.5], [0.68, -0.62, -1.34]]}, {"site": "O3", "mean": -1.93, "tensor": [[-2.07, -0.71, 1.2], [-0.49, -1.42, 0.65], [0.99, 0.8, -2.29]]}, {"site": "O4", "mean": -1.91, "tensor": [[-2.0, 0.81, -1.14], [0.53, -1.51, 0.64], [-0.98, 0.87, -2.23]]}], "infrared_active_frequencies_cm-1": [53, 79, 93, 103, 111, 121, 143, 147, 157, 158, 164, 168, 179, 185, 195, 205, 208, 217, 228, 232, 236, 249, 256, 261, 274, 277, 287, 315, 318, 334, 348, 356, 356, 370, 376, 397, 398, 402, 403, 407, 419, 436, 442, 445, 459, 757, 762, 771, 784, 793, 802, 802, 833, 837, 879, 886, 888], "permittivity_that_each_adds": [1.91, 0.5, 0.62, 0.8, 0.08, 0.25, 0.0, 0.01, 0.01, 0.01, 0.01, 0.01, 0.0, 0.06, 0.62, 0.03, 0.05, 0.07, 0.01, 0.02, 0.0, 0.26, 0.03, 0.03, 0.76, 0.0, 0.02, 0.01, 0.0, 0.0, 0.1, 0.05, 0.0, 0.1, 0.0, 0.02, 0.01, 0.14, 0.05, 0.01, 0.01, 0.0, 0.0, 0.0, 0.0, 0.31, 0.0, 0.71, 0.17, 0.07, 0.0, 0.0, 0.0, 0.11, 0.0, 0.0, 0.03], "other_optical_frequencies_cm-1": [73, 74, 91, 113, 129, 139, 142, 143, 154, 163, 173, 179, 187, 195, 202, 209, 209, 220, 230, 232, 233, 241, 263, 271, 284, 300, 302, 309, 321, 323, 336, 356, 368, 376, 377, 390, 397, 409, 418, 426, 428, 440, 443, 448, 474, 749, 761, 763, 774, 788, 802, 838, 841, 845, 892, 907, 934], "highest_polar_longitudinal_frequency_cm-1": 925}, "ground_state": {"method": "r²SCAN+U", "program": "dft", "energy_above_hull_meV_per_atom": 0, "magnetic_order": "antiferromagnetic"}, "notes_on_the_results": {"notes": ["Of the 8.06 that the ions add to the mean permittivity, 1.91 comes from the vibration at 53 cm⁻¹ (kinetic energy 50% Sr, 23% O and 22% V), 0.80 from that at 103 cm⁻¹ (75% Sr and 12% O) and 0.76 from that at 274 cm⁻¹ (44% Ni, 42% O and 14% V). The polar vibrations' mean frequency, weighted by what each adds and taken over inverse squares, is 91 cm⁻¹.", "The lowest optical vibration's kinetic energy is 50% Sr, 23% O and 22% V, and the highest one's 75% O and 25% V.", "For comparison, the crystal was relaxed again and calculated wholly in PBEsol, with a U of 6.2 eV on Ni and 2.4 eV on V. Its volume there is 0.4% smaller. Its gap on the k-mesh is then 3.14 eV. That gives a mean electronic permittivity of 4.64 and a static one of 13.1, with the lowest vibration at 58 cm⁻¹. That relaxation, and any run in PBEsol with phonons or Berry phases, count in this record's times, but not in its values."]}, "run_times": {"this_property": ["r²SCAN+U finite-difference Γ-point phonons with their ground state (52 atoms, 3×3×3 k-mesh, spin-polarised): 63 min on 16 vCPUs (AMD EPYC).", "r²SCAN+U single point with Berry-phase polarisation, 40 runs (52 atoms, 3×3×3 k-mesh, spin-polarised): 41 to 87 s each on 16 vCPUs (AMD EPYC), summing to 44 min.", "HSE06 single point (52 atoms, 4 k-points, spin-polarised): 92 s on 16 vCPUs (AMD EPYC).", "HSE06 DFPT permittivity and Born charges with their ground state (52 atoms, 4 k-points, further k-points of its own for the field's response, spin-polarised): 11 min on 32 vCPUs (AMD EPYC).", "PBEsol+U single point, 2 runs (52 atoms, spin-polarised): 26 s (3×3×3 k-mesh) and 62 s (81 k-points) on 16 vCPUs (AMD EPYC).", "PBEsol+U relaxation (52 atoms, 3×3×3 k-mesh, spin-polarised, 5 steps): 49 s on 16 vCPUs (AMD EPYC).", "PBEsol+U single point with band energies, 3 runs (52 atoms, 81 k-points, spin-polarised): from 60 s (bands at 14 k-points) to 1.7 min (bands at 26 k-points) on 16 vCPUs (AMD EPYC), summing to 4.3 min.", "PBEsol+U DFPT Γ-point phonons, permittivity and Born charges with their ground state (52 atoms, 3×3×3 k-mesh, further k-points of its own for the field's response, spin-polarised): 20 min on 16 vCPUs (AMD EPYC).", "Together these used 42 vCPU-hours."]}}